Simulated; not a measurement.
{"conductor": "Al3Sc (L12)", "boundary": "Σ5 (310)[001] symmetric tilt boundary", "disorientation_deg": 36.9, "guest": "Cu in place of Al", "series": ["The resistance that guests add to the Σ5 (310)[001] symmetric tilt boundary of Al3Sc (L12)", "The resistance that Cu adds to conductors' grain boundaries"], "method": "Landauer transmission at zero bias between two semi-infinite perfect crystals, from plane-wave PAW DFT in our DFT code, in r²SCAN, PBEsol and LAK (the meta-GGA of Lebeda, Aschebrock and Kümmel), all on one structure. The junction's potential comes from a slab of 156 atoms, with about 15 Å or more of each crystal, k-points that span 38 Å or more, a Gaussian smearing of 0.1 eV and no search for lower electronic states. Each crystal's potential comes from a bulk run of its own. The plane waves fade out smoothly around 450 eV in r²SCAN, 360 eV in PBEsol and 570 eV in LAK. The conductance per area, G, is averaged over the electrons' energies at 300 K, with the atoms at rest, and is summed over 610 inequivalent k-points in r²SCAN, which the program refined. With G₁ and G₂ the perfect crystals' ballistic conductances, the specific resistance is 1/G − (1/G₁ + 1/G₂)/2, a formula that takes the arriving electrons' directions to be randomised. 1 fΩ m² is 10⁻¹⁵ Ω m². Those sizes and methods are of the cell with 1.89 guests per nm². The clean boundary has the same cutoffs, in its own repeat.", "structure_found_by": "The clean boundary is flat, ordered and at 0 K. 14,203 trials on interatomic potentials, ranked by the learned potential PET-MAD, proposed its forms, at the crystal's own composition. r²SCAN relaxed the best in a periodic bicrystal, whose boundaries are about 15 Å apart, and this is the lowest that ended soundly, or the simplest that ties with it. It was then set between two perfect crystals at r²SCAN's lattice, which were held at the offset of that bicrystal's grains, and r²SCAN relaxed the 21 Å between them again, in a slab with about 7 Å or more of each. At 0.95 guests per nm², a learned potential proposed the guest's sites, r²SCAN relaxed 7 of them, and the lowest sound one was taken. Each denser cell starts from that site in a smaller repeat, with no new search, so it needn't be the lowest form at its coverage, and whether it would form wasn't calculated. Every cell was relaxed as a bicrystal with guests at one of its two boundaries, whose grains could part and slide, and then between perfect crystals as the clean one was. The guests are an ordered array, and not a random one. The dilute guest had no moment over 0.1 μB, so no cell has spin.", "tests": "On 15 ordered grain boundaries in 11 conductors, 25 Å of each crystal in the slab changed the resistance by at most 0.5%. Relaxing a region about 10 Å thicker around each of those boundaries changed its resistance by at most 2%. As a second code, SIESTA with TBtrans repeated 200 of our smaller ordered boundaries in PBEsol, on the same structures and by the same formula. Of those, 95 had a guest, and 183 were drawn at random. It gave no result on 2 more. Our DFT code's whole resistance differed from SIESTA's by a median 1.3%, and by at most 20%. In seven null tests, in which the guest was the host's own atom in a shaken supercell, the resistance came within 1.5% of the clean boundary's, and our margin for a real change is twice that. Without the refined run, what the guests add in the main method moved by a median 0.2% of the clean boundary's resistance, and by at most 3%, in 51 cells of 19 cases. A null test at copper's coherent twin was then 3.6% off, so without that run the margin is 7% at a boundary that reflects under a tenth.", "lab_check": "We found no usable measurement of what a known amount of an impurity adds to a boundary's resistance. On elemental metals' clean boundaries this method missed its lab check, as in earlier studies, since real polycrystals resisted up to several times as much.", "the_dilute_site": {"about": "In r²SCAN, PBEsol and RPBE, on r²SCAN's structures, scaled to each method's lattice, at a fixed length and at 0 K. A negative energy favours the boundary over the guest's lowest such site in the bulk. In 20 tests, twice the area moved such an energy by about 0.04 eV on average (3 to 6% of the mean size), and by 0.2 eV at most. The lab check above isn't of these energies.", "sort": "in place of Al", "distance_from_the_boundary's_plane_A": 0.96, "segregation_energy_eV": {"r²SCAN": -0.71, "PBEsol": -0.65, "RPBE": -0.56}}, "by_coverage": [{"guests_per_nm2": 0.95, "guests'_spacing_along_their_rows_and_between_those_A": [8.2, 12.9], "doubts": ["Some of these results are doubtful; see the notes after them."], "results": {"r²SCAN": {"specific_resistance_fOhm_m2": 1.82, "conductance_per_fOhm_m2": 0.2817, "perfect_crystal's_ballistic_conductance_per_fOhm_m2": 0.579, "percent_of_channels_reflected": 51.3, "program's_estimate_of_the_k_sum's_error_in_the_conductance_percent": 0.7}, "PBEsol": {"specific_resistance_fOhm_m2": 1.79, "conductance_per_fOhm_m2": 0.2851, "perfect_crystal's_ballistic_conductance_per_fOhm_m2": 0.581, "percent_of_channels_reflected": 51.0, "program's_estimate_of_the_k_sum's_error_in_the_conductance_percent": 0.7}, "LAK": {"specific_resistance_fOhm_m2": 1.84, "conductance_per_fOhm_m2": 0.2796, "perfect_crystal's_ballistic_conductance_per_fOhm_m2": 0.578, "percent_of_channels_reflected": 51.6, "program's_estimate_of_the_k_sum's_error_in_the_conductance_percent": 0.7}}, "clean_boundary's_specific_resistance_fOhm_m2": {"r²SCAN": 1.79, "PBEsol": 1.76, "LAK": 1.81}, "added_resistance_fOhm_m2": {"r²SCAN": 0.03, "PBEsol": 0.03, "LAK": 0.03}, "added_as_percent_of_the_clean": {"r²SCAN": 2, "PBEsol": 2, "LAK": 2}, "agreement": "The change is within our margin of 3% in every method.", "in_r²SCAN": {"guest's_neighbours_within_1.25_times_its_shortest_bonds_A": {"Al": [2.55, 2.63, 2.63, 2.63, 2.64, 2.68, 2.74, 2.74], "Sc": [3.09, 3.09]}, "widening_over_the_clean_boundary_A": -0.05, "grains'_slide_from_the_start_A": 0.05, "largest_change_in_a_distance_under_3.5_A_from_the_start_A": 0.02, "guest's_Bader_charge_e": "left out, as the program doubted its basins"}, "notes_on_the_results": {"doubts": ["In r²SCAN and PBEsol and LAK this cell or the clean one lacks the second, refined self-consistent run, so their difference is less sure."]}}, {"guests_per_nm2": 1.89, "guests'_spacing_along_their_rows_and_between_those_A": [4.1, 12.9], "doubts": ["Some of these results are doubtful; see the notes after them."], "results": {"r²SCAN": {"specific_resistance_fOhm_m2": 1.92, "conductance_per_fOhm_m2": 0.2741, "perfect_crystal's_ballistic_conductance_per_fOhm_m2": 0.578, "percent_of_channels_reflected": 52.6, "program's_estimate_of_the_k_sum's_error_in_the_conductance_percent": 0.7}, "PBEsol": {"specific_resistance_fOhm_m2": 1.88, "conductance_per_fOhm_m2": 0.2776, "perfect_crystal's_ballistic_conductance_per_fOhm_m2": 0.581, "percent_of_channels_reflected": 52.2, "program's_estimate_of_the_k_sum's_error_in_the_conductance_percent": 0.6}, "LAK": {"specific_resistance_fOhm_m2": 1.95, "conductance_per_fOhm_m2": 0.2717, "perfect_crystal's_ballistic_conductance_per_fOhm_m2": 0.577, "percent_of_channels_reflected": 52.9, "program's_estimate_of_the_k_sum's_error_in_the_conductance_percent": 0.7}}, "clean_boundary's_specific_resistance_fOhm_m2": {"r²SCAN": 1.79, "PBEsol": 1.76, "LAK": 1.81}, "added_resistance_fOhm_m2": {"r²SCAN": 0.13, "PBEsol": 0.12, "LAK": 0.14}, "added_as_percent_of_the_clean": {"r²SCAN": 7, "PBEsol": 7, "LAK": 8}, "agreement": "All 3 methods with a value have it raise the resistance, by 7% to 8%.", "in_r²SCAN": {"guest's_neighbours_within_1.25_times_its_shortest_bonds_A": {"Al": [2.54, 2.6, 2.6, 2.6, 2.64, 2.65, 2.72, 2.72], "Sc": [3.08, 3.08]}, "widening_over_the_clean_boundary_A": -0.1, "grains'_slide_from_the_start_A": 0.13, "largest_change_in_a_distance_under_3.5_A_from_the_start_A": 0.09, "guest's_Bader_charge_e": "left out, as the program doubted its basins"}, "notes_on_the_results": {"doubts": ["In r²SCAN and PBEsol and LAK this cell or the clean one lacks the second, refined self-consistent run, so their difference is less sure."]}}], "the_boundary": {"about": "In r²SCAN, for the clean boundary in the periodic bicrystal. A bond joins unlike atoms within 3.61 Å. An atom is disturbed if its neighbours lie, as a root mean square, over a tenth of the shortest bond from their places in either grain.", "lattice_constants_A": [4.087, 4.087, 4.087], "energy_J_m2": 0.948, "excess_volume_A3_per_A2": 0.36, "repeat's_area_A2": 52.8, "the_boundary's_plane_is": "no mirror or glide plane", "disturbed_atoms_per_nm2": 36.0, "net_bonds_missing_per_nm2": 7.6, "shortest_distances_A": {"bicrystal": {"Al–Al": 2.54, "Al–Sc": 2.85, "Sc–Sc": 3.39}, "bulk": {"Al–Al": 2.89, "Al–Sc": 2.89, "Sc–Sc": 4.09}}}, "structure_at_1.89_guests_per_nm2": {"guest's_place_among_the_atoms_between_counted_from_0": 33, "repeat_in_the_plane_A": [[4.0866, 0.0, 0.0], [0.0, 12.923, 0.0]], "lower_crystal": {"fills_the_heights_below_A": 4.192, "vectors_A": [[4.0866, 0.0, 0.0], [0.0, 12.923, 0.0], [0.0, -3.8769, 1.2923]], "atoms_A": [["Sc", 3.065, 3.498, 4.516], ["Al", 5.108, 1.559, 5.162], ["Al", 5.108, 4.144, 6.454], ["Al", 3.065, 2.205, 7.1]]}, "atoms_between_A": [["Al", 3.065, 9.959, 4.519], ["Sc", 3.065, 3.503, 4.524], ["Al", 1.021, 8.024, 5.172], ["Al", 1.021, 1.563, 5.169], ["Al", 3.065, 6.087, 5.817], ["Sc", 3.065, 12.551, 5.811], ["Al", 1.021, 4.157, 6.465], ["Al", 1.021, 10.607, 6.455], ["Al", 3.065, 2.215, 7.106], ["Sc", 3.065, 8.665, 7.125], ["Al", 1.021, 0.273, 7.742], ["Al", 1.021, 6.733, 7.754], ["Al", 3.065, 11.256, 8.382], ["Sc", 3.065, 4.803, 8.41], ["Al", 1.021, 9.306, 9.061], ["Al", 1.021, 2.861, 9.065], ["Sc", 3.065, 0.904, 9.677], ["Al", 3.065, 7.376, 9.751], ["Al", 1.022, 11.911, 10.327], ["Al", 1.021, 5.487, 10.356], ["Sc", 3.065, 9.98, 10.931], ["Al", 3.065, 3.454, 10.993], ["Al", 1.022, 1.521, 11.648], ["Al", 1.022, 8.1, 11.754], ["Al", 3.065, 12.488, 12.319], ["Sc", 3.065, 6.042, 12.369], ["Al", 1.022, 4.039, 12.647], ["Al", 1.022, 10.696, 12.866], ["Sc", 3.065, 2.244, 13.776], ["Al", 1.022, 0.178, 14.05], ["Sc", 3.065, 9.045, 14.104], ["Al", 1.022, 6.911, 14.163], ["Al", 1.022, 4.367, 15.152], ["Cu", 1.021, 10.882, 15.499], ["Al", 3.065, 6.389, 15.718], ["Al", 3.065, 12.668, 15.74], ["Al", 1.022, 8.413, 16.312], ["Sc", 1.022, 1.778, 16.432], ["Al", 3.065, 3.735, 16.923], ["Al", 3.065, 10.172, 16.95], ["Sc", 1.022, 5.716, 17.691], ["Al", 1.022, 12.128, 17.715], ["Al", 3.065, 7.664, 18.28], ["Al", 3.065, 1.137, 18.323], ["Al", 1.022, 3.107, 18.957], ["Sc", 1.022, 9.552, 19.005], ["Al", 3.065, 11.495, 19.612], ["Al", 3.065, 5.042, 19.606], ["Sc", 1.022, 0.518, 20.268], ["Al", 1.022, 6.984, 20.272], ["Al", 3.065, 2.455, 20.908], ["Al", 3.065, 8.916, 20.927], ["Al", 1.022, 10.858, 21.576], ["Sc", 1.022, 4.389, 21.552], ["Al", 3.065, 12.794, 22.216], ["Al", 3.065, 6.327, 22.2], ["Al", 1.022, 1.811, 22.858], ["Sc", 1.022, 8.27, 22.867], ["Al", 3.065, 3.745, 23.5], ["Al", 3.065, 10.211, 23.51], ["Al", 1.022, 5.677, 24.147], ["Sc", 1.022, 12.149, 24.159], ["Al", 3.065, 7.615, 24.799], ["Al", 3.065, 1.163, 24.795]], "upper_crystal": {"fills_the_heights_above_A": 25.128, "vectors_A": [[-4.0866, 0.0, 0.0], [0.0, -12.923, 0.0], [0.0, 3.8769, 1.2923]], "atoms_A": [["Sc", 1.022, 4.389, 21.574], ["Al", -1.022, 6.327, 22.22], ["Al", -1.022, 3.742, 23.512], ["Al", 1.022, 5.681, 24.159]]}}, "run_times": ["r²SCAN relaxation between two leads, in our DFT code (108 atoms): 12 s on one H200.", "r²SCAN relaxation of a bicrystal and its third vector, in our DFT code (176 atoms): 13 s on one H100.", "r²SCAN relaxation of a bicrystal and its third vector, in our DFT code, 3 runs (88 to 176 atoms): 22 to 76 s each on 32 vCPUs (AMD EPYC, AMD EPYC 9755).", "r²SCAN relaxation between two leads, in our DFT code, 2 runs (108 to 216 atoms): 12 to 17 s each on one H100.", "r²SCAN transmission in our DFT code, 3 runs (156 to 312 atoms): 89 to 328 s each on one H100.", "PBEsol transmission in our DFT code, 3 runs (156 to 312 atoms): 62 to 253 s each on one H100.", "LAK transmission in our DFT code, 3 runs (156 to 312 atoms): 126 to 546 s each on one H100."]}